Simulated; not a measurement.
{"formula": "Nb5Mo4Co", "space_group": "P4/mmm", "property": "Bader charges", "method": {"name": "r²SCAN, with Bader's analysis of the density", "program": "our DFT code", "known_error": "In our tests on over 100 crystals, our DFT code's and VASP's mean charges of an element differed by 0.01 e in the median, and by about 0.3 e at most, in perchlorates, where our DFT code's match a calculation with all the electrons."}, "notes": ["Sites are numbered by element in the order of the structure's list, and are given only where an element's atoms differ by 0.05 e or more.", "A Bader charge is not an oxidation state: in a salt it's usually smaller, and in an alloy it also counts how the atoms share the space.", "Our own script averages the atoms' charges, and gives any maximum of the density on a bond between two like atoms of a non-metal or metalloid to those atoms.", "Electrons between the atoms, as in an electride, count as an atom's unless the density has a maximum there.", "The remaining notes are on the crystal's structure and ground state.", "r²SCAN puts the magnetic metals Cr, Fe and Co too low in energy beside many of their compounds, so one that has been made can seem unstable, most of all where that element is among its competing phases.", "r²SCAN can give a metal moments that are too large, or that the real one lacks, and can choose the wrong order."], "caution": "The crystal's structure or ground state is in some doubt; see the notes after the results.", "structure": {"cell": {"a": 3.21, "c": 15.828}, "sites": [["Nb", "1a", 0, 0, 0], ["Nb", "2g", 0, 0, 0.2045], ["Nb", "2g", 0, 0, 0.4054], ["Mo", "2h", 0.5, 0.5, 0.1015], ["Mo", "2h", 0.5, 0.5, 0.3059], ["Co", "1d", 0.5, 0.5, 0.5]], "relaxed_in": "r²SCAN", "starting_structure": "a calculated one from the Alexandria database"}, "values": {"mean_charges_e": {"Nb": 0.63, "Mo": -0.58, "Co": -0.84}, "charges_of_unlike_sites_e": {"Nb1": 0.58, "Nb2": 0.59, "Nb3": 0.71}, "mean_basin_volumes_Å3": {"Nb": 15.0, "Mo": 18.2, "Co": 15.4}}, "ground_state": {"method": "r²SCAN", "program": "our DFT code", "energy_above_hull_meV_per_atom": 25, "magnetic_order": "ferromagnetic", "kind_of_order_is_decided_in_this_method": false}, "notes_on_the_results": {"notes": ["The remaining notes are on the crystal's structure and ground state.", "The magnetic order is undecided, since the lowest states are too close to rank with confidence."]}, "run_times": {"this_property": ["Our DFT code, r²SCAN single point with Bader charges (10 atoms, 512 k-points, spin-polarised): 95 s on 4 vCPUs (AMD EPYC)."]}}